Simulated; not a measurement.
{"formula": "Mg3Pd2", "space_group": "R-3", "property": "orbital make-up of the electronic states", "method": {"name": "r²SCAN, with Löwdin's projections of the states", "program": "our DFT code", "known_error": "In our tests on 61 crystals, our DFT code and VASP agreed within 0.05 eV on a centre and 1 point on a share nine times in ten, but another choice of orbitals often changes a share by 10 to 60% of itself, and typically moves a centre by 0.1 eV, or by 0.3 for an early metal's d and 0.7 for a metal's p."}, "notes": ["Our DFT code projects the states on free atoms' orbitals, made orthogonal by Löwdin's method, and our own script averages over energy, so counts and shares are approximate.", "A shell's centre is the mean energy of the middle 80% of its filled states, over all its element's atoms, and its marks are the means around their 10% and 90% points. Its count includes its share of the bonds, so a formally empty shell has one too.", "Energies are from the Fermi level, and states are counted down to −12 eV. A shell may have gaps between its marks, so its centre is a mean and needn't be a level. Weight in a distant band can pull a mark far out, and the centre too.", "Densities of states are of both spins, and are converged to about 5%, except beside narrow peaks and in dips. Those at the Fermi level are averaged over about 0.1 eV, so beside a steep edge they take in its tail."], "caution": "Some of these results are doubtful; see the notes after them.", "structure": {"cell": {"a": 7.908, "c": 14.913}, "sites": [["Mg", "3a", 0, 0, 0], ["Mg", "6c", 0, 0, 0.2084], ["Mg", "18f", 0.0114, 0.252, 0.4107], ["Pd", "18f", 0.0323, 0.4101, 0.5741]], "relaxed_in": "r²SCAN", "starting_structure": "a calculated one from the Alexandria database"}, "values": {"filled_shells": {"Pd 4d": {"electrons_per_atom": 9.7, "centre_eV": -3.2, "lower_mark_eV": -4.2, "upper_mark_eV": -2.2}}, "states_at_the_fermi_level_per_eV_per_atom": 0.33, "mean_states_per_eV_per_atom_in_ranges_from_the_fermi_level": {"−1.5 to 0 eV": 0.32, "−0.3 to 0 eV": 0.34, "0 to 0.3 eV": 0.34, "0 to 1.5 eV": 0.3}, "shares_at_the_fermi_level_percent": {"Pd 4d": 15, "the rest": 85}, "states_at_the_fermi_level_per_eV_per_atom_of_its_element": {"Pd 4d": 0.12}}, "ground_state": {"method": "r²SCAN", "program": "our DFT code", "energy_above_hull_meV_per_atom": 74, "magnetic_order": "none"}, "notes_on_the_results": {"notes": ["Within 1.5 eV of the Fermi level the density of states, per eV and atom and averaged over about 0.1 eV, is highest (0.38) at −1.05 eV. Within 1.5 eV of the Fermi level it is lowest (0.22) at −1.40 eV.", "The rest of the states lies in shells that aren't named, such as most elements' outer s, or in no orbital, as between the atoms. At the Fermi level it is so large that the named shells are a poor description. Most metals' empty p shells aren't projected on, so their neighbours' counts and shares take in part of that weight."]}, "run_times": {"this_property": ["Our DFT code, r²SCAN single point with density of states (15 atoms, 6×6×6 k-mesh, 11×11×11 k-mesh for the density of states): 35 s on 16 vCPUs (AMD EPYC)."]}}